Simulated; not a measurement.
{"formula": "AuSc4N3", "space_group": "P6_3/mmc", "property": "Bader charges", "method": {"name": "r²SCAN, with Bader's analysis of the density", "program": "our DFT code", "known_error": "In our tests on over 100 crystals, our DFT code's and VASP's mean charges of an element differed by 0.01 e in the median, and by about 0.3 e at most, in perchlorates, where our DFT code's match a calculation with all the electrons."}, "notes": ["Sites are numbered by element in the order of the structure's list, and are given only where an element's atoms differ by 0.05 e or more.", "A Bader charge is not an oxidation state: in a salt it's usually smaller, and in an alloy it also counts how the atoms share the space.", "Our own script averages the atoms' charges, and gives any maximum of the density on a bond between two like atoms of a non-metal or metalloid to those atoms.", "Electrons between the atoms, as in an electride, count as an atom's unless the density has a maximum there.", "The values leave out spin–orbit coupling."], "caution": "The crystal's structure or ground state is in some doubt; see the notes after the results.", "structure": {"cell": {"a": 3.206, "c": 24.328}, "sites": [["Au", "2c", "1/3", "2/3", 0.25], ["Sc", "4e", 0, 0, 0.1564], ["Sc", "4f", "1/3", "2/3", 0.0518], ["N", "2a", 0, 0, 0], ["N", "4f", "1/3", "2/3", 0.6085]], "relaxed_in": "r²SCAN", "starting_structure": "a calculated one from the Open Quantum Materials Database"}, "values": {"mean_charges_e": {"Au": -1.3, "Sc": 1.77, "N": -1.93}, "charges_of_unlike_sites_e": {"Sc1": 1.72, "Sc2": 1.82}, "mean_basin_volumes_Å3": {"Au": 27.4, "Sc": 9.5, "N": 14.4}}, "ground_state": {"method": "r²SCAN", "program": "our DFT code", "energy_above_hull_meV_per_atom": 83, "magnetic_order": "ferromagnetic", "kind_of_order_is_decided_in_this_method": false}, "notes_on_the_results": {"notes": ["The remaining notes are on the crystal's structure and ground state.", "The magnetic order is undecided, since a rougher run with opposed spins, which are slight within the atomic spheres, ended near or below parallel spins and wasn't followed up. DFT often gives a metal weak moments that the real one lacks, so this one's may not be real."]}, "run_times": {"this_property": ["Our DFT code, r²SCAN single point with Bader charges (16 atoms, 450 k-points, spin-polarised): 25 s on 16 vCPUs (AMD EPYC)."]}}